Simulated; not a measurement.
{"formula": "Co5GaAl4", "space_group": "P4/mmm", "property": "phonon-limited electrical resistivity", "method": {"name": "An attempt at harmonic phonons and their coupling to each spin's electrons by linear response in PBEsol, without spin–orbit coupling", "program": "dft", "known_error": "It leaves out magnons and disorder of the spins, and in our tests it gave 0.24 to 0.79 times the measured resistivities of seven magnets that are ordered at 300 K, and Fe's current a polarisation of 21%, against 77% measured in a film (arXiv:2412.20531)."}, "notes": ["It's in PBEsol since we don't run r²SCAN's linear response on magnets.", "The remaining notes are on the crystal's structure and ground state.", "r²SCAN can give a metal moments that are too large, or that the real one lacks, and can choose the wrong order."], "caution": "The crystal's structure or ground state is in some doubt; see the notes after the results.", "structure": {"cell": {"a": 2.854, "c": 14.05}, "sites": [["Co", "1a", 0, 0, 0], ["Co", "2g", 0, 0, 0.1997], ["Co", "2g", 0, 0, 0.3998], ["Ga", "1d", 0.5, 0.5, 0.5], ["Al", "2h", 0.5, 0.5, 0.0998], ["Al", "2h", 0.5, 0.5, 0.299]], "relaxed_in": "r²SCAN", "starting_structure": "a calculated one from the Open Quantum Materials Database"}, "values": {"resistivity_300K_microohm_cm": null}, "ground_state": {"method": "r²SCAN", "program": "dft", "energy_above_hull_meV_per_atom": 0, "magnetic_order": "antiferromagnetic"}, "notes_on_the_results": {"notes": ["No value is given. PBEsol loses its moments, so the response would be of another state than the ground state's. Either state may be the real one.", "The remaining notes are on the crystal's structure and ground state.", "In its magnetic order, a distortion strains the crystal by up to 1.5%, which is averaged out in the structure that is given."]}, "run_times": {"this_property": ["PBEsol single point (20 atoms, 40 k-points, spin-polarised): 28 s on 4 vCPUs (AMD EPYC).", "PBEsol single point, 2 runs (20 atoms, 459 k-points): 9 s and 18 s (spin-polarised) on 16 vCPUs (AMD EPYC).", "PBEsol relaxation (20 atoms, 160 k-points, spin-polarised, 7 steps): 20 s on 16 vCPUs (AMD EPYC).", "Together these used 14 vCPU-minutes."]}}